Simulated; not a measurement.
{"formula": "Cs2Sb4O7", "space_group": "P-1", "property": "relaxed structure and formation energy", "method": {"name": "r²SCAN", "program": "our DFT code", "known_error": "On oxides and halides in our tests, it missed measured formation enthalpies by 0.07 eV per atom and volumes by 1% on average. Its competing phases and elements may have used any of our builds. Put on one zero, their energies agreed within 0.13 meV per atom in nine of ten, but about one magnetic run in fifty ended in another state."}, "notes": ["A learned potential took the relaxation's first steps, and DFT finished it. No distortion of lower symmetry was looked for, except any that an order of spins or orbitals brings, so the crystal may be unstable against one.", "The values with spin–orbit coupling rest on a further run, with no atom moved. All the others leave it out. In our tests on six compounds, our DFT code and VASP differed by 0.01 eV per atom on average in the coupling's effect on the formation energy.", "The hull is built from a list of measured and predicted phases of these elements, in the same method. Most of those were relaxed by a learned potential and then loosely by DFT, which in a few left the potential's cell as it was.", "A label such as Cs1 counts that element's sites, in the structure's order.", "The formation energy is relative to bcc Cs, rhombohedral Sb and O₂ molecules.", "The gap in r²SCAN is typically 20 to 30% too narrow, by our tests."], "structure": {"cell": {"a": 7.269, "b": 8.35, "c": 10.192, "alpha": 102.5, "beta": 93.74, "gamma": 101.68}, "sites": [["Cs", "2i", 0.1832, 0.313, 0.4603], ["Cs", "2i", 0.2282, 0.6893, 0.8436], ["Sb", "2i", 0.0374, 0.8336, 0.2288], ["Sb", "2i", 0.2285, 0.1467, 0.0521], ["Sb", "2i", 0.3304, 0.5768, 0.1627], ["Sb", "2i", 0.4656, 0.0436, 0.6544], ["O", "2i", 0.0271, 0.0633, 0.1537], ["O", "2i", 0.0971, 0.5976, 0.2444], ["O", "2i", 0.0822, 0.2793, 0.9614], ["O", "2i", 0.3, 0.8756, 0.1836], ["O", "2i", 0.3338, 0.0118, 0.457], ["O", "2i", 0.3367, 0.3515, 0.2037], ["O", "2i", 0.496, 0.2927, 0.6722]], "relaxed_in": "r²SCAN", "before_relaxation": {"source": "a calculated one from the Open Quantum Materials Database", "space_group": "P-1", "cell": {"a": 7.009, "b": 8.226, "c": 9.93, "alpha": 102.48, "beta": 91.34, "gamma": 102.08}, "sites": [["Cs", "2i", 0.1732, 0.3211, 0.4611], ["Cs", "2i", 0.2315, 0.6812, 0.838], ["Sb", "2i", 0.0338, 0.8358, 0.2385], ["Sb", "2i", 0.2336, 0.1366, 0.038], ["Sb", "2i", 0.3366, 0.5729, 0.1586], ["Sb", "2i", 0.4544, 0.0415, 0.6588], ["O", "2i", 0.0115, 0.0591, 0.1471], ["O", "2i", 0.0982, 0.5984, 0.2596], ["O", "2i", 0.0989, 0.29, 0.9521], ["O", "2i", 0.3055, 0.8781, 0.1753], ["O", "2i", 0.3237, 0.0054, 0.456], ["O", "2i", 0.343, 0.3433, 0.2005], ["O", "2i", 0.4792, 0.296, 0.6756]]}}, "values": {"formation_energy_eV_per_atom": -1.551, "energy_above_hull_meV_per_atom": 0, "cohesive_energy_eV_per_atom": 3.97, "band_gap_eV": 3.27, "gap_is_direct": false, "least_direct_gap_eV": 3.41, "density_g_per_cm3": 4.89, "volume_Å3_per_atom": 22.6, "magnetic_order": "none", "formation_energy_with_spin_orbit_eV_per_atom": -1.541, "band_gap_with_spin_orbit_eV": 3.26, "least_direct_gap_with_spin_orbit_eV": 3.4, "dimensions_of_bonding": 3, "is_polar": false, "nearest_neighbours_Å": {"Sb–O": 1.95, "Cs–O": 2.93}, "neighbours": {"Cs1": "6 O at 2.93 to 3.77 Å [1 more O at 4.16 Å]", "Cs2": "5 O at 2.94 to 3.44 Å [1 more O at 3.84 Å]", "Sb1 and Sb4": "4 O at 1.97 to 2.23 Å [SbO₄, all to one side, with angles of 78 to 161°]", "Sb2": "4 O (3 at 1.95 to 2.02 and 1 at 2.74 Å) [SbO₃ trigonal pyramid; 1 more O at 2.98 Å]", "Sb3": "4 O (3 at 1.96 to 2.02 and 1 at 2.51 Å) [SbO₃ trigonal pyramid]", "O1": "3 Sb (1 at 1.95, 1 at 2.23 and 1 at 2.74 Å, the nearest two 119° apart) and 2 Cs at 3.04 and 3.34 Å", "O2": "2 Sb at 1.96 and 2.14 Å (108° apart) and 3 Cs (1 at 2.94, 1 at 3.68 and 1 at 3.77 Å)", "O3, O5 and O7": "2 Sb at 1.97 to 2.11 Å (102 to 116° apart) and 1 Cs at 2.93 to 3.12 Å", "O4": "3 Sb (1 at 1.97, 1 at 2.18 and 1 at 2.51 Å, the nearest two 120° apart) and 1 Cs at 3.44 Å", "O6": "2 Sb at 2.02 Å (116° apart) and 2 Cs at 2.96 and 3.30 Å"}, "shortest_distances_of_other_pairs_Å": {"Sb–Sb": 3.17, "Cs–Sb": 3.65}, "lowest_mixture_of_other_formulas": [{"formula": "CsSbO2", "space_group": "C2/c", "share_of_atoms": 0.615, "formation_energy_eV_per_atom": -1.635, "structure_is_from": "the Materials Project"}, {"formula": "Sb2O3", "space_group": "Fd-3m", "share_of_atoms": 0.385, "formation_energy_eV_per_atom": -1.406, "structure_is_from": "the Materials Project"}], "energy_above_that_mixture_meV_per_atom": -5}, "notes_on_the_results": {"notes": ["Through their 4 O, Sb1 and Sb2 each share edges with 2 Sb, and corners with 2 Sb (Sb–O–Sb 116 to 120°). Through their 4 O, Sb3 and Sb4 each share edges with 2 Sb, and a corner with 1 Sb (Sb–O–Sb 116 to 120°). That count leaves out Cs.", "An estimate puts this formula's other structure higher. It rests on a stored DFT result in our DFT code's r²SCAN+rVV10, shifted by a fit to the scale of our DFT code's r²SCAN. Only the shift depends on a structure that a learned potential relaxed.", "No moments survive from a start with parallel spins.", "The band gap is indirect, from Γ to a point near k = (0.37, −0.44, 0.39). The least direct gap lies at a point near k = (0.42, −0.45, 0.34). Here k is in the reciprocal axes of the conventional cell."]}, "run_times": {"relaxation_and_ground_state": ["The learned potential PET-MAD, first guess at the structure, which DFT may not use (26 atoms): 23 s on 4 vCPUs (AMD EPYC).", "Our DFT code, r²SCAN single point, 2 runs (26 atoms): 15 s (18 k-points, spin-polarised) and 25 s (72 k-points) on 16 vCPUs (Intel Xeon).", "Our DFT code, r²SCAN single point (26 atoms, 12 k-points): 42 s on 4 vCPUs (Intel Xeon).", "Our DFT code, r²SCAN relaxation (26 atoms, 18 k-points, 10 steps): 53 s on 16 vCPUs (Intel Xeon).", "Our DFT code, r²SCAN single point with band energies, 4 runs (26 atoms, 18 k-points): from 20 s (bands at 30 k-points) to 47 s (bands at 94 k-points) on 16 vCPUs (Intel Xeon), summing to 2.2 min.", "Our DFT code, r²SCAN+SOC single point with band energies (26 atoms, 12 k-points, bands at 15 k-points): 58 s on 16 vCPUs (Intel Xeon).", "Together these used 80 vCPU-minutes."]}}